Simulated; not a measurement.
{"series": "Lu on In in In₂O₃", "what_changes": "the dopant's concentration, and with it the shape of its ordered array", "about": "These values are gathered from the members' own records, and the series may have further members that aren't given here. A pair of members is compared in the methods that have both. The methods disagree on it if two put it in opposite orders, each by more than any stated margin, and it's otherwise too close to tell if one is within that margin. Signs are counted likewise. A percentage is null where the mean size is within the margin. Agreement between methods doesn't show that they're right.", "quantities": [{"quantity": "free electrons for each dopant, with holes negative", "methods_and_checks": ["Plane-wave PAW calculations in VASP 6.6.1 (our patched build) of ordered supercells with the undoped lattice, on r²SCAN's structures (with rVV10 in a layered host), with no spin–orbit coupling. Our own script unfolds their bands onto the host's."], "members": [{"member": "1.56% of the In sites (4.8×10²⁰ cm⁻³)", "note": "It takes the site In 24d, beside 6 O. Another site or form lies close, and the other methods might prefer it. ", "r²SCAN": 0.0, "TASK": 0.0, "LAK": 0.0}, {"member": "3.12% of the In sites (9.5×10²⁰ cm⁻³)", "note": "It takes the site In 24d, beside 6 O. Another site or form lies close, and the other methods might prefer it. ", "HSE06": 0.0, "r²SCAN": 0.0, "TASK": 0.0, "LAK": 0.0}, {"member": "6.25% of the In sites (1.9×10²¹ cm⁻³)", "note": "It takes the site In 24d, beside 6 O. Another site or form lies close, and the other methods might prefer it. ", "HSE06": 0.0, "r²SCAN": 0.0, "TASK": 0.0, "LAK": 0.0}], "agreement": {"margin": 0.15, "all methods": {"on_each_member's_sign": {"agree": 0, "disagree": 0, "too_close_to_tell": 3}, "on_each_pair's_order": {"agree": 0, "disagree": 0, "too_close_to_tell": 3}}, "TASK against r²SCAN": {"on_each_member's_sign": {"agree": 0, "disagree": 0, "too_close_to_tell": 3}, "on_each_pair's_order": {"agree": 0, "disagree": 0, "too_close_to_tell": 3}, "mean_difference": 0.0, "mean_absolute_difference_as_percent_of_the_mean_size": null, "mean_absolute_difference_in_changes_between_members_as_percent_of_their_mean_size": null}, "LAK against r²SCAN": {"on_each_member's_sign": {"agree": 0, "disagree": 0, "too_close_to_tell": 3}, "on_each_pair's_order": {"agree": 0, "disagree": 0, "too_close_to_tell": 3}, "mean_difference": 0.0, "mean_absolute_difference_as_percent_of_the_mean_size": null, "mean_absolute_difference_in_changes_between_members_as_percent_of_their_mean_size": null}, "HSE06 against r²SCAN": {"on_each_member's_sign": {"agree": 0, "disagree": 0, "too_close_to_tell": 2}, "on_each_pair's_order": {"agree": 0, "disagree": 0, "too_close_to_tell": 1}, "mean_difference": 0.0, "mean_absolute_difference_as_percent_of_the_mean_size": null, "mean_absolute_difference_in_changes_between_members_as_percent_of_their_mean_size": null}}}, {"quantity": "the gap between the cell's own filled and empty bands, at the undoped lattice, in eV", "methods_and_checks": ["Plane-wave PAW calculations in VASP 6.6.1 (our patched build) of ordered supercells with the undoped lattice, on r²SCAN's structures (with rVV10 in a layered host), with no spin–orbit coupling. Our own script unfolds their bands onto the host's. It's over the k-points that were run, and counts the dopant's own bands. It's negative where they overlap, and isn't given where the carriers are clearly free or a band is partly filled. "], "members": [{"member": "1.56% of the In sites (4.8×10²⁰ cm⁻³)", "note": "It takes the site In 24d, beside 6 O. Another site or form lies close, and the other methods might prefer it. ", "r²SCAN": 1.69, "TASK": 2.71, "LAK": 1.958}, {"member": "3.12% of the In sites (9.5×10²⁰ cm⁻³)", "note": "It takes the site In 24d, beside 6 O. Another site or form lies close, and the other methods might prefer it. ", "HSE06": 2.669, "r²SCAN": 1.73, "TASK": 2.757, "LAK": 1.993}, {"member": "6.25% of the In sites (1.9×10²¹ cm⁻³)", "note": "It takes the site In 24d, beside 6 O. Another site or form lies close, and the other methods might prefer it. ", "HSE06": 2.752, "r²SCAN": 1.816, "TASK": 2.841, "LAK": 2.077}], "agreement": {"margin": 0.01, "all methods": {"on_each_member's_sign": {"agree": 3, "disagree": 0}, "on_each_pair's_order": {"agree": 3, "disagree": 0}}, "TASK against r²SCAN": {"on_each_member's_sign": {"agree": 3, "disagree": 0}, "on_each_pair's_order": {"agree": 3, "disagree": 0}, "mean_difference": 1.02, "mean_absolute_difference_as_percent_of_the_mean_size": 58.7, "mean_absolute_difference_in_changes_between_members_as_percent_of_their_mean_size": 5.6}, "LAK against r²SCAN": {"on_each_member's_sign": {"agree": 3, "disagree": 0}, "on_each_pair's_order": {"agree": 3, "disagree": 0}, "mean_difference": 0.264, "mean_absolute_difference_as_percent_of_the_mean_size": 15.1, "mean_absolute_difference_in_changes_between_members_as_percent_of_their_mean_size": 5.6}, "HSE06 against r²SCAN": {"on_each_member's_sign": {"agree": 2, "disagree": 0}, "on_each_pair's_order": {"agree": 1, "disagree": 0}, "mean_difference": 0.937, "mean_absolute_difference_as_percent_of_the_mean_size": 52.9, "mean_absolute_difference_in_changes_between_members_as_percent_of_their_mean_size": 3.5}}}, {"quantity": "the change in the gap between the host's band edges, at the undoped lattice, in eV", "methods_and_checks": ["Plane-wave PAW calculations in VASP 6.6.1 (our patched build) of ordered supercells with the undoped lattice, on r²SCAN's structures (with rVV10 in a layered host), with no spin–orbit coupling. Our own script unfolds their bands onto the host's. None of these functionals has the carriers' dynamical screening, which narrows a real doped crystal's gap, and only the hybrid has part of their exchange. The gap's narrowing by carriers missed our check: for Si in β-Ga₂O₃ and Zn in GaAs, HSE06 gave only about 12% of that inferred from measurements, and the meta-GGAs about 5%. For 11 isovalent dopants in tetrahedral hosts and In₂O₃, HSE06's change of gap, with the lattice free, always had the measured sign, and a median error of 0.02 eV, or 18% (15 to 34% in the meta-GGAs). It missed our check on the differences between one host's dopants. The array's shape matters. For 147 dopants in two shapes of cell, scaled to one concentration, r²SCAN's change of gap differed by a median of 0.012 eV (28% of it), and for one in ten by over 0.04 eV, or more than its own size. The edges are the host's own, at 0.19 of the way from Γ to H and at Γ, and each is the mean of any states that the dopant splits, at one k-point of the cell. Its own states, a split-off one or another valley may lie further into the gap."], "members": [{"member": "1.56% of the In sites (4.8×10²⁰ cm⁻³)", "note": "It takes the site In 24d, beside 6 O. Another site or form lies close, and the other methods might prefer it. ", "r²SCAN": 0.048, "TASK": 0.048, "LAK": 0.045}, {"member": "3.12% of the In sites (9.5×10²⁰ cm⁻³)", "note": "It takes the site In 24d, beside 6 O. Another site or form lies close, and the other methods might prefer it. ", "HSE06": 0.094, "r²SCAN": 0.095, "TASK": 0.096, "LAK": 0.091}, {"member": "6.25% of the In sites (1.9×10²¹ cm⁻³)", "note": "It takes the site In 24d, beside 6 O. Another site or form lies close, and the other methods might prefer it. ", "HSE06": 0.194, "r²SCAN": 0.197, "TASK": 0.203, "LAK": 0.188}], "agreement": {"margin": 0.01, "all methods": {"on_each_member's_sign": {"agree": 3, "disagree": 0}, "on_each_pair's_order": {"agree": 3, "disagree": 0}}, "TASK against r²SCAN": {"on_each_member's_sign": {"agree": 3, "disagree": 0}, "on_each_pair's_order": {"agree": 3, "disagree": 0}, "mean_difference": 0.00233, "mean_absolute_difference_as_percent_of_the_mean_size": 2.1, "mean_absolute_difference_in_changes_between_members_as_percent_of_their_mean_size": 4.0}, "LAK against r²SCAN": {"on_each_member's_sign": {"agree": 3, "disagree": 0}, "on_each_pair's_order": {"agree": 3, "disagree": 0}, "mean_difference": -0.00533, "mean_absolute_difference_as_percent_of_the_mean_size": 4.7, "mean_absolute_difference_in_changes_between_members_as_percent_of_their_mean_size": 4.0}, "HSE06 against r²SCAN": {"on_each_member's_sign": {"agree": 2, "disagree": 0}, "on_each_pair's_order": {"agree": 1, "disagree": 0}, "mean_difference": -0.002, "mean_absolute_difference_as_percent_of_the_mean_size": 1.4, "mean_absolute_difference_in_changes_between_members_as_percent_of_their_mean_size": 2.0}}}, {"quantity": "the change in the gap once the lattice is free, in eV", "methods_and_checks": ["Plane-wave PAW calculations in VASP 6.6.1 (our patched build) of ordered supercells with the undoped lattice, on r²SCAN's structures (with rVV10 in a layered host), with no spin–orbit coupling. Our own script unfolds their bands onto the host's. None of these functionals has the carriers' dynamical screening, which narrows a real doped crystal's gap, and only the hybrid has part of their exchange. The gap's narrowing by carriers missed our check: for Si in β-Ga₂O₃ and Zn in GaAs, HSE06 gave only about 12% of that inferred from measurements, and the meta-GGAs about 5%. For 11 isovalent dopants in tetrahedral hosts and In₂O₃, HSE06's change of gap, with the lattice free, always had the measured sign, and a median error of 0.02 eV, or 18% (15 to 34% in the meta-GGAs). It missed our check on the differences between one host's dopants. The array's shape matters. For 147 dopants in two shapes of cell, scaled to one concentration, r²SCAN's change of gap differed by a median of 0.012 eV (28% of it), and for one in ten by over 0.04 eV, or more than its own size. The edges are the host's own, at 0.19 of the way from Γ to H and at Γ, and each is the mean of any states that the dopant splits, at one k-point of the cell. Its own states, a split-off one or another valley may lie further into the gap. To that is added the undoped host's change of gap, in r²SCAN, under the strain that would free the doped cell."], "members": [{"member": "1.56% of the In sites (4.8×10²⁰ cm⁻³)", "note": "It takes the site In 24d, beside 6 O. Another site or form lies close, and the other methods might prefer it. ", "r²SCAN": 0.044, "TASK": 0.044, "LAK": 0.042}, {"member": "3.12% of the In sites (9.5×10²⁰ cm⁻³)", "note": "It takes the site In 24d, beside 6 O. Another site or form lies close, and the other methods might prefer it. ", "HSE06": 0.087, "r²SCAN": 0.088, "TASK": 0.089, "LAK": 0.084}, {"member": "6.25% of the In sites (1.9×10²¹ cm⁻³)", "note": "It takes the site In 24d, beside 6 O. Another site or form lies close, and the other methods might prefer it. ", "HSE06": 0.18, "r²SCAN": 0.183, "TASK": 0.189, "LAK": 0.174}], "agreement": {"margin": 0.01, "all methods": {"on_each_member's_sign": {"agree": 3, "disagree": 0}, "on_each_pair's_order": {"agree": 3, "disagree": 0}}, "TASK against r²SCAN": {"on_each_member's_sign": {"agree": 3, "disagree": 0}, "on_each_pair's_order": {"agree": 3, "disagree": 0}, "mean_difference": 0.00233, "mean_absolute_difference_as_percent_of_the_mean_size": 2.2, "mean_absolute_difference_in_changes_between_members_as_percent_of_their_mean_size": 4.3}, "LAK against r²SCAN": {"on_each_member's_sign": {"agree": 3, "disagree": 0}, "on_each_pair's_order": {"agree": 3, "disagree": 0}, "mean_difference": -0.005, "mean_absolute_difference_as_percent_of_the_mean_size": 4.8, "mean_absolute_difference_in_changes_between_members_as_percent_of_their_mean_size": 5.0}, "HSE06 against r²SCAN": {"on_each_member's_sign": {"agree": 2, "disagree": 0}, "on_each_pair's_order": {"agree": 1, "disagree": 0}, "mean_difference": -0.002, "mean_absolute_difference_as_percent_of_the_mean_size": 1.5, "mean_absolute_difference_in_changes_between_members_as_percent_of_their_mean_size": 2.1}}}, {"quantity": "the lattice's mean linear strain over the dopants' density, in Å³", "methods_and_checks": ["r²SCAN in VASP 6.6.1 (our patched build): the stress of an ordered supercell, relaxed at the undoped lattice, over the host's stiffness. Against measured lattices, for 17 dopants in Si, Ge, diamond, GaAs, GaSb and two oxides, the median error in the strain over the dopants' density was 0.25 Å³, or 9%, with every sign right, which passed our check. In those oxides, Nb's in SrTiO₃ was 1% too large, and Sn's in In₂O₃ 37% too small. It has no layered host."], "members": [{"member": "1.56% of the In sites (4.8×10²⁰ cm⁻³)", "note": "It takes the site In 24d, beside 6 O. Another site or form lies close, and the other methods might prefer it. ", "r²SCAN": 0.45}, {"member": "3.12% of the In sites (9.5×10²⁰ cm⁻³)", "note": "It takes the site In 24d, beside 6 O. Another site or form lies close, and the other methods might prefer it. ", "r²SCAN": 0.44}, {"member": "6.25% of the In sites (1.9×10²¹ cm⁻³)", "note": "It takes the site In 24d, beside 6 O. Another site or form lies close, and the other methods might prefer it. ", "r²SCAN": 0.43}]}]}